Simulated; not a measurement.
{"formula": "K2Zn2Si8O19", "space_group": "C2", "property": "spin–orbit splittings at the band edges", "method": {"name": "r²SCAN with spin–orbit coupling", "program": "dft", "known_error": "In our tests on 11 semiconductors with no atom heavier than tellurium, r²SCAN's split-off energies were typically 5% under the measured ones (in Carrier and Wei, arXiv:cond-mat/0403409), while its gaps are usually too narrow, and its spin splittings have had only one test against measurement (Sakano et al., arXiv:1205.3005)."}, "notes": ["The bands, and so the gap, were made self-consistent with spin–orbit coupling, with no atom moved.", "Coordinates of k are in the reciprocal axes of the conventional cell.", "The remaining notes are on the crystal's structure and ground state.", "The gap in r²SCAN is typically 20 to 30% too narrow, by our tests."], "values": {"r²SCAN_gap_without_the_coupling_eV": 4.92, "r²SCAN_gap_with_the_coupling_eV": 4.92, "valence_top_at": "near k = (0.98, 0.35, 0)", "conduction_bottom_at": "Γ", "valence_spin_splitting_meV": 2, "conduction_spin_splitting_meV": 0, "conduction_spin_splitting_coefficient_α_eV_Å": "under 0.05"}, "structure": {"cell": {"a": 13.776, "b": 5.075, "c": 12.457, "beta": 107.15}, "sites": [["K", "4c", 0.123, 0, 0.1475], ["Zn", "4c", 0.1997, 0.037, 0.9115], ["Si", "4c", 0.0029, 0.6689, 0.6667], ["Si", "4c", 0.073, 0.5286, 0.9246], ["Si", "4c", 0.1255, 0.18, 0.4263], ["Si", "4c", 0.2051, 0.9453, 0.6601], ["O", "2a", 0, 0.6294, 0], ["O", "4c", 0.0138, 0.6412, 0.7988], ["O", "4c", 0.0345, 0.3933, 0.3963], ["O", "4c", 0.0822, 0.8937, 0.3789], ["O", "4c", 0.0824, 0.2159, 0.9288], ["O", "4c", 0.1075, 0.7524, 0.6447], ["O", "4c", 0.1771, 0.1647, 0.5601], ["O", "4c", 0.1821, 0.6781, 0.9661], ["O", "4c", 0.2061, 0.2558, 0.3603], ["O", "4c", 0.244, 0.072, 0.7816]], "relaxed_in": "r²SCAN", "starting_structure": "a calculated one from the Materials Project"}, "ground_state": {"method": "r²SCAN", "program": "dft", "energy_above_hull_meV_per_atom": 0, "magnetic_order": "none"}, "notes_on_the_results": {"notes": ["Without the coupling, neither edge is a threefold level that lies clear of the other bands, so no split-off energy is given.", "Spins at the valence edge: the band's two branches lie 1.9 meV apart. The edge is a valley away from the k-points at which time reversal makes them meet, so it has no linear coefficient. Of such points the band comes nearest to the edge at the zone-boundary point k = (0.5, 0.5, −0.5), 23 meV lower, near which its branches part by 2αk, with α of 0.06 eV Å roughly along [0 1 0], under 0.05 roughly along [3 1 0], and next to nothing at right angles to both.", "Spins at the conduction edge: the band's two branches lie within 1 meV of each other. Near Γ they have no splitting that is linear in k, or one with a coefficient under 0.05 eV Å."]}, "run_times": {"this_property": ["r²SCAN+SOC single point with band energies (31 atoms, 30 k-points, with a search for the band edges over many further k-points): 1.9 min on 16 vCPUs (AMD EPYC)."]}}